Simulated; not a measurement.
{"material": "amorphous Sn₀.₆Al₀.₄O₁.₈ on GaN", "family": "amorphous insulators on GaN and silicon carbide", "design": {"channel": "GaN", "host": "Sn", "guest": "Al", "share": 0.4, "nitrogen": 0}, "what": "one cell of amorphous Sn₀.₆Al₀.₄O₁.₈", "formula": "Al16Sn24O72", "method": "Quenched from the melt with the learned potential PET-MAD, which also gave the vibrations, and relaxed with its cell in r²SCAN (our DFT code). The gap with vibrations is from one snapshot, so its difference from the gap at rest is noisy. A gap is at Γ. It passes over one filled level for every 20 anions, and up to as many empty ones that are spread over fewer than ten atoms. The optical permittivity is from r²SCAN in VASP.", "check_against_measurements": {"summary": "Barriers for holes were compared with 18 photoemission values from three groups, mostly of simple oxides on GaN. A change of insulator within one group's values was 0.63 eV off, against 1.03 eV for predicting no change, but among the metal oxides alone it was hardly better than predicting no change. Barriers for electrons failed the same check (1.6 eV off, no better than no change), and oxynitrides, the interface's own dipole and the other properties are unchecked.", "properties": {"barrier for holes": {"bar": "missed, with an error in a change of 0.63 eV, where 0.5 was allowed and predicting no change gives 1.03", "least_change_taken_as_resolved": "0.65 eV"}}, "failed": {"barrier for electrons": "an error in a change of 1.63 eV, against a bar of 0.50 and 1.60 for predicting no change"}}, "known_limit": "Against 12 measured cases on GaN and SiC, ten of this method's conduction edges were within about 0.8 eV, as often high as low. MgO's was about 3 eV too low, and that of an oxide of Al and Ti 1.5 eV too high. So a change in the barrier for electrons between insulators was no better than predicting none.", "caveats": ["By our own rule, a cell is partly crystallised if its cations' strongest Bragg peak is over half a perfect crystal's. Glassy ones have 0.15 to 0.4 of it, and some lie between.", "The hybrid's gaps of these glasses can miss those of real films by about 2 eV either way. Silica's is 9.9 eV against a measured 8.9 (Afanas'ev and Stesmans, 2000), and MgO's barriers on GaN are 2.3 eV for holes and 0.1 for electrons, against a measured 1.2 and 2.8 (Supardan and colleagues, 2019)."], "quench_ps": 14.1, "partly_crystallised": false, "density_g_cm3": 5.31, "optical_permittivity_zz": 3.664, "gap_ev": {"r2scan": 2.005, "hse06": 3.074, "dielectric_dependent_pbe0": 4.034, "dielectric_dependent_pbe0_with_vibrations": 3.838}, "cations": {"Al": {"anions_around": 4.812, "median_bond_angstrom": 1.838}, "Sn": {"anions_around": 5.708, "median_bond_angstrom": 2.06}}, "largest_force_left_ev_angstrom": 0.041, "structure_from_learned_potential": {"lattice_angstrom": [[11.182, 0.0, 0.0], [0.0, 11.182, 0.0], [0.0, 0.0, 11.182]], "sites_fractional": [["Al", 0.6415, 0.3745, 0.4951], ["O", 0.1254, 0.7983, 0.245], ["Sn", 0.4406, 0.913, 0.0962], ["O", 0.9444, 0.901, 0.3941], ["Sn", 0.0987, 0.4305, 0.6816], ["Al", 0.7894, 0.3483, 0.9351], ["Al", 0.3184, 0.1927, 0.0627], ["O", 0.9313, 0.3337, 0.9902], ["O", 0.7739, 0.5053, 0.9066], ["O", 0.0917, 0.3733, 0.1571], ["O", 0.6171, 0.8619, 0.0699], ["Sn", 0.2349, 0.8636, 0.6495], ["Sn", 0.6482, 0.5456, 0.7696], ["O", 0.7004, 0.8538, 0.4708], ["O", 0.8994, 0.1538, 0.7262], ["O", 0.105, 0.0486, 0.6119], ["O", 0.0801, 0.5818, 0.0243], ["Sn", 0.8969, 0.0148, 0.5295], ["O", 0.6246, 0.1013, 0.199], ["Al", 0.4538, 0.7394, 0.7287], ["O", 0.5506, 0.1296, 0.7415], ["O", 0.7505, 0.4457, 0.157], ["Al", 0.0178, 0.7378, 0.5836], ["Sn", 0.0991, 0.3984, 0.9791], ["O", 0.1314, 0.8134, 0.9998], ["O", 0.359, 0.2095, 0.2152], ["O", 0.3304, 0.5749, 0.9248], ["O", 0.3533, 0.9915, 0.6545], ["O", 0.7205, 0.2817, 0.8111], ["O", 0.152, 0.3042, 0.5691], ["Sn", 0.0396, 0.2015, 0.1894], ["Sn", 0.1798, 0.6881, 0.8842], ["O", 0.5755, 0.5176, 0.449], ["O", 0.0183, 0.0275, 0.163], ["O", 0.5039, 0.5959, 0.6674], ["Sn", 0.166, 0.4346, 0.3149], ["Al", 0.8338, 0.0213, 0.8108], ["O", 0.2949, 0.4678, 0.679], ["Sn", 0.6446, 0.9903, 0.338], ["O", 0.3118, 0.457, 0.4401], ["O", 0.1286, 0.2578, 0.3418], ["O", 0.9194, 0.8613, 0.6281], ["Sn", 0.0747, 0.1291, 0.7714], ["Al", 0.7216, 0.7624, 0.1551], ["O", 0.7677, 0.6499, 0.6773], ["O", 0.5706, 0.8512, 0.7117], ["Al", 0.841, 0.2393, 0.4152], ["Sn", 0.7383, 0.8279, 0.6468], ["Sn", 0.4913, 0.6039, 0.0044], ["Sn", 0.3562, 0.409, 0.8427], ["O", 0.6755, 0.2722, 0.0164], ["Al", 0.1006, 0.891, 0.3642], ["O", 0.4606, 0.9449, 0.9167], ["O", 0.1508, 0.1772, 0.043], ["Sn", 0.3379, 0.322, 0.5708], ["Sn", 0.6299, 0.518, 0.2753], ["Al", 0.3682, 0.6404, 0.2241], ["O", 0.1219, 0.519, 0.8324], ["Sn", 0.4202, 0.6023, 0.501], ["O", 0.5143, 0.2964, 0.5573], ["O", 0.8739, 0.6841, 0.1177], ["O", 0.2332, 0.5682, 0.215], ["O", 0.3663, 0.748, 0.5891], ["O", 0.3193, 0.7817, 0.8057], ["O", 0.2824, 0.3484, 0.9924], ["O", 0.7137, 0.6732, 0.2948], ["O", 0.8886, 0.6882, 0.4758], ["O", 0.1358, 0.8135, 0.5033], ["O", 0.9817, 0.0238, 0.8875], ["O", 0.1873, 0.025, 0.3736], ["O", 0.8074, 0.4043, 0.436], ["O", 0.5289, 0.4553, 0.8843], ["O", 0.4775, 0.5278, 0.1731], ["O", 0.1085, 0.2984, 0.8145], ["Sn", 0.3669, 0.0868, 0.3417], ["O", 0.3447, 0.254, 0.7442], ["O", 0.1053, 0.7597, 0.7262], ["Sn", 0.0547, 0.6543, 0.183], ["Sn", 0.8579, 0.5287, 0.5559], ["O", 0.2129, 0.0433, 0.8539], ["O", 0.7051, 0.436, 0.6387], ["O", 0.4491, 0.1794, 0.9512], ["O", 0.9702, 0.1728, 0.4802], ["O", 0.8727, 0.2459, 0.2545], ["O", 0.7907, 0.8589, 0.827], ["O", 0.6578, 0.6409, 0.0685], ["O", 0.9216, 0.3919, 0.6671], ["O", 0.7519, 0.0141, 0.6493], ["O", 0.4619, 0.9448, 0.2733], ["O", 0.5596, 0.6956, 0.8632], ["Al", 0.7932, 0.5615, 0.0551], ["Sn", 0.1203, 0.9892, 0.0172], ["O", 0.3982, 0.7375, 0.0999], ["O", 0.7813, 0.0865, 0.4018], ["O", 0.7258, 0.2333, 0.5534], ["O", 0.7609, 0.8799, 0.2515], ["Al", 0.8083, 0.283, 0.6827], ["O", 0.026, 0.5441, 0.324], ["Al", 0.5876, 0.1467, 0.5871], ["Al", 0.6111, 0.1839, 0.8902], ["Sn", 0.3861, 0.0795, 0.8043], ["Al", 0.1373, 0.1595, 0.4793], ["O", 0.4244, 0.6924, 0.3538], ["O", 0.7052, 0.0545, 0.9036], ["O", 0.0343, 0.574, 0.5917], ["O", 0.2982, 0.0177, 0.0869], ["Al", 0.8124, 0.788, 0.3773], ["O", 0.3043, 0.1733, 0.4827], ["O", 0.6215, 0.3364, 0.3255], ["Sn", 0.6271, 0.8859, 0.8899], ["Sn", 0.704, 0.2559, 0.1878], ["O", 0.5301, 0.0724, 0.4554]]}, "structure_after_r2scan": {"lattice_angstrom": [[11.09, 0.079, -0.115], [0.079, 11.036, 0.272], [-0.115, 0.272, 11.334]], "sites_fractional": [["Al", 0.6333, 0.3737, 0.5111], ["O", 0.1182, 0.8135, 0.2371], ["Sn", 0.4516, 0.9168, 0.1009], ["O", 0.9371, 0.9049, 0.3928], ["Sn", 0.0841, 0.4154, 0.6842], ["Al", 0.7954, 0.3439, 0.9367], ["Al", 0.3237, 0.1932, 0.0636], ["O", 0.9368, 0.3216, 0.0006], ["O", 0.7802, 0.5036, 0.9083], ["O", 0.1019, 0.379, 0.1514], ["O", 0.6253, 0.8645, 0.0681], ["Sn", 0.2281, 0.8734, 0.6442], ["Sn", 0.6488, 0.5532, 0.7739], ["O", 0.6948, 0.8447, 0.4662], ["O", 0.8932, 0.1207, 0.7309], ["O", 0.1087, 0.0456, 0.6168], ["O", 0.0785, 0.574, 0.9923], ["Sn", 0.8811, 0.0172, 0.518], ["O", 0.6128, 0.0964, 0.1914], ["Al", 0.4518, 0.7546, 0.7234], ["O", 0.5517, 0.131, 0.7472], ["O", 0.7518, 0.4413, 0.1543], ["Al", 0.0094, 0.7399, 0.5913], ["Sn", 0.1097, 0.3814, 0.9759], ["O", 0.1351, 0.8012, 0.0084], ["O", 0.3578, 0.2077, 0.2161], ["O", 0.3383, 0.5803, 0.9307], ["O", 0.3507, 0.9997, 0.6622], ["O", 0.7305, 0.2766, 0.814], ["O", 0.1506, 0.3073, 0.5719], ["Sn", 0.0367, 0.2108, 0.1889], ["Sn", 0.1845, 0.6864, 0.8799], ["O", 0.562, 0.5073, 0.4439], ["O", 0.0186, 0.0343, 0.1702], ["O", 0.5287, 0.6316, 0.6567], ["Sn", 0.1644, 0.4445, 0.305], ["Al", 0.8434, 0.0088, 0.8451], ["O", 0.3499, 0.482, 0.6488], ["Sn", 0.6358, 0.9855, 0.3374], ["O", 0.3012, 0.4552, 0.4277], ["O", 0.1152, 0.2656, 0.3437], ["O", 0.9089, 0.8684, 0.6266], ["Sn", 0.0749, 0.1109, 0.7759], ["Al", 0.7312, 0.7623, 0.1526], ["O", 0.7758, 0.6564, 0.6885], ["O", 0.5659, 0.8681, 0.7141], ["Al", 0.8219, 0.2525, 0.4098], ["Sn", 0.728, 0.8339, 0.6452], ["Sn", 0.4975, 0.6049, 0.0116], ["Sn", 0.3566, 0.4238, 0.8325], ["O", 0.6782, 0.2694, 0.0142], ["Al", 0.0938, 0.8907, 0.3629], ["O", 0.4561, 0.942, 0.9204], ["O", 0.1527, 0.1825, 0.0466], ["Sn", 0.3382, 0.322, 0.564], ["Sn", 0.6516, 0.5055, 0.2878], ["Al", 0.378, 0.6371, 0.2287], ["O", 0.1745, 0.4932, 0.8125], ["Sn", 0.4146, 0.6032, 0.512], ["O", 0.5125, 0.2807, 0.556], ["O", 0.8804, 0.6889, 0.1038], ["O", 0.2394, 0.576, 0.1948], ["O", 0.359, 0.7593, 0.5875], ["O", 0.3163, 0.7857, 0.8012], ["O", 0.2926, 0.3446, 0.9829], ["O", 0.7265, 0.667, 0.2923], ["O", 0.8888, 0.689, 0.4821], ["O", 0.1258, 0.8122, 0.5064], ["O", 0.9895, 0.0125, 0.9095], ["O", 0.1823, 0.0243, 0.3799], ["O", 0.7981, 0.4251, 0.4356], ["O", 0.5319, 0.4587, 0.8822], ["O", 0.493, 0.5278, 0.1842], ["O", 0.0834, 0.2836, 0.8169], ["Sn", 0.3616, 0.0841, 0.3474], ["O", 0.3341, 0.2654, 0.7448], ["O", 0.0985, 0.7637, 0.731], ["Sn", 0.0696, 0.6707, 0.151], ["Sn", 0.8446, 0.533, 0.5666], ["O", 0.216, 0.0398, 0.8667], ["O", 0.6928, 0.4462, 0.6418], ["O", 0.4543, 0.1748, 0.9542], ["O", 0.9583, 0.1775, 0.4851], ["O", 0.8717, 0.2494, 0.2544], ["O", 0.7876, 0.8596, 0.8245], ["O", 0.6657, 0.6444, 0.0642], ["O", 0.9107, 0.3783, 0.6639], ["O", 0.7219, 0.0192, 0.6158], ["O", 0.4592, 0.9391, 0.277], ["O", 0.5588, 0.7011, 0.865], ["Al", 0.7993, 0.5604, 0.0536], ["Sn", 0.1268, 0.9841, 0.0392], ["O", 0.4106, 0.7397, 0.1055], ["O", 0.7673, 0.0955, 0.3909], ["O", 0.7281, 0.238, 0.5555], ["O", 0.7571, 0.8796, 0.251], ["Al", 0.8112, 0.2587, 0.6874], ["O", 0.0272, 0.5613, 0.295], ["Al", 0.5914, 0.1276, 0.5886], ["Al", 0.6131, 0.1824, 0.8921], ["Sn", 0.3844, 0.0855, 0.8079], ["Al", 0.1302, 0.164, 0.4791], ["O", 0.4063, 0.6934, 0.362], ["O", 0.7083, 0.0496, 0.9138], ["O", 0.0225, 0.5725, 0.6131], ["O", 0.3018, 0.0168, 0.0927], ["Al", 0.8122, 0.7854, 0.3764], ["O", 0.2966, 0.1761, 0.4799], ["O", 0.6459, 0.3177, 0.334], ["Sn", 0.6225, 0.8837, 0.8898], ["Sn", 0.7029, 0.2461, 0.1841], ["O", 0.5224, 0.0655, 0.4539]]}, "run_times": ["r²SCAN and HSE06 on the channel's crystal in our DFT code (4 atoms): 11 s on 16 vCPUs (Intel Xeon).", "melt, quench and vibrations of the glass with PET-MAD, 6 runs (112 atoms): 1,920 to 2,768 s each on 4 vCPUs (AMD EPYC).", "r²SCAN relaxation of the glass in our DFT code, 6 runs (112 atoms): 139 to 294 s each on 16 vCPUs (AMD EPYC, Intel Xeon).", "levels of the glass in our DFT code, once with HSE06 and twice with dielectric-dependent PBE0, 6 runs (112 atoms): 239 to 422 s each on 16 vCPUs (AMD EPYC, Intel Xeon).", "melt and quench of the insulator on the channel with PET-MAD, 10 runs (303 atoms): 1,075 to 1,761 s each on 16 vCPUs (AMD EPYC).", "r²SCAN relaxation of the stack in our DFT code, 10 runs (393 atoms): 393 to 1,209 s each on 16 vCPUs (Intel Xeon)."]}